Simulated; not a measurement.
{"formula": "CaLaO2(O2)", "space_group": "Cm", "property": "electronic permittivity and Born charges", "method": {"name": "HSE06 perturbation theory, with the ions held, on the structure from r²SCAN, in its magnetic order", "program": "dft", "known_error": "In our tests of HSE06 on 15 magnetic insulators, beside four in which it gave no value or didn't finish, the electronic permittivity was typically 6% from the measured one, and no crystal's mean error was much over 10%, except in two compounds of Eu, whose values were 20 and 51% too high."}, "notes": ["The indices and the reflectance, at normal incidence, hold well below the gap and above the vibrations, and the polarisability is by Clausius and Mossotti's relation. A single permittivity is a mean over directions, and the single index and the reflectance follow from the mean electronic permittivity. The principal indices are listed lowest first, and the birefringence is their spread.", "Tensors have x along a and y in the plane of a and b, and a Born tensor is that of the atom at its site's listed position, with a row for each direction of the field. An element's sites are numbered in the structure's order.", "The structure's stability wasn't tested in HSE06.", "The remaining notes are on the crystal's structure and ground state.", "Where the moments lie on non-metals, the gap in r²SCAN can be far narrower than a hybrid functional's.", "r²SCAN can choose the wrong magnetic order, or give one to a crystal that really has none."], "caution": "Some of these results are doubtful; see the notes after them.", "values": {"electronic_permittivity": 3.48, "refractive_index": 1.87, "principal_refractive_indices": [1.824, 1.829, 1.94], "birefringence": 0.116, "reflectance_below_the_gap": 0.091, "electronic_polarisability_Å3_per_formula_unit": 9.98, "electronic_permittivity_tensor": [[3.5, 0, -0.21], [0, 3.35, 0], [-0.21, 0, 3.6]], "born_charges_e": [{"site": "Ca", "mean": 2.29, "tensor": [[2.28, 0, 0.02], [0, 2.27, 0], [0.08, 0, 2.34]]}, {"site": "La", "mean": 3.9, "tensor": [[3.99, 0, 0.07], [0, 4.03, 0], [0.13, 0, 3.7]]}, {"site": "O1", "mean": -2.52, "tensor": [[-2.91, 0, 0.03], [0, -3.09, 0], [0, 0, -1.54]]}, {"site": "O2", "mean": -2.24, "tensor": [[-1.89, 0, 0.17], [0, -2.05, 0], [-0.1, 0, -2.78]]}, {"site": "O3", "mean": -0.55, "tensor": [[-0.62, 0, -0.18], [0, -0.41, 0], [-0.19, 0, -0.63]]}, {"site": "O4", "mean": -0.89, "tensor": [[-0.84, 0, -0.11], [0, -0.74, 0], [0.07, 0, -1.08]]}]}, "structure": {"cell": {"a": 6.742, "b": 4.083, "c": 6.808, "beta": 99.55}, "sites": [["Ca", "2a", 0, 0, 0], ["La", "2a", 0.4094, 0, 0.4106], ["O", "2a", 0.0583, 0, 0.3538], ["O", "2a", 0.3554, 0, 0.0703], ["O", "2a", 0.6541, 0, 0.7702], ["O", "2a", 0.7945, 0, 0.6524]], "relaxed_in": "r²SCAN", "starting_structure": "a calculated one from the Alexandria database"}, "ground_state": {"method": "r²SCAN", "program": "dft", "energy_above_hull_meV_per_atom": 113, "magnetic_order": "ferromagnetic", "kind_of_order_is_decided_in_this_method": false}, "notes_on_the_results": {"notes": ["Where the gap without exact exchange is narrow or closed, as it is here, HSE06's electronic permittivity can be far off.", "The remaining notes are on the crystal's structure and ground state.", "The magnetic order is undecided, since the lowest states are too close to rank with confidence.", "The gap depends on the order: in r²SCAN and on the same k-points, another state, with opposed spins and no net moment, has a gap that is 0.18 eV wider."]}, "run_times": {"this_property": ["HSE06 single point (6 atoms, 96 k-points, spin-polarised): 22 s on 16 vCPUs (AMD EPYC).", "HSE06 DFPT permittivity and Born charges with their ground state (6 atoms, 96 k-points, further k-points of its own for the field's response, spin-polarised): 2.3 min on 16 vCPUs (AMD EPYC).", "Together these used 42 vCPU-minutes."]}}